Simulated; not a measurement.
{"material": "amorphous SiO₂/largely crystalline HfO₂ with an oxide layer of 50% La and 50% Tm", "family": "dipole layers between amorphous silica and largely crystalline hafnia", "design": {"dopant": "La", "codopant": "Tm", "share": 50}, "added_cations_1e14_per_cm2": {"La": 3.63, "Tm": 3.63}, "method": "Learned potentials made this structure. NEP89 quenched the two films, and PET-MAD relaxed them, and then, with every mass set to 25 u, melted the middle of the stack at 5000 K, held it at 3200 K for 4.5 ps, cooled it to 1400 K in 9 ps and then to 100 K, and relaxed it. r²SCAN in our DFT code at 500 eV (PAW, Γ point, dipole correction) then relaxed it for up to 12 steps, towards 0.12 eV/Å. Atoms tagged 0 stayed where the potentials put them, and those tagged 2 moved as one body. The undoped stacks' and crystalline oxides' values were calculated beforehand in our DFT code, with the same PAW files. A threshold shift is the vacuum step of a blank, which is the same stack with a layer of HfO₂, less this stack's. The learned potential is poor for open 4f shells, so it melted Lu in place of Tm, and only the DFT relaxation tells the two apart. There Tm is trivalent, with its 4f electrons held in the core, so their levels are left out of the gap.", "check_against_measurements": "This method missed its check: for six elements, differences between mean shifts were 0.32 V off, where 0.25 was allowed and predicting no change gives 0.44. That supports a large change's direction, and not its size. The other quantities are unchecked. No measured shift was compared for Tm.", "limits": "There is no silicon channel, gate metal or fixed charge, and the layer was put at the interface by hand. The potentials have no explicit long-range electrostatics. PET-MAD's energies favour large dipoles more than r²SCAN's do, so it probably exaggerates differences between layers. The slab's free faces can set its gap. The melt's height is fixed by an assumed volume for each oxide, which the added thickness mostly repeats.", "note": "This is one small glass. Its step scatters from glass to glass by 0.6 to 1.2 V, depending on the layer, so only the mean of many is a prediction. A state's shares are as our DFT code divides it among the atoms, and another division would give other shares.", "caution": "Some of these results are doubtful; see the notes after them.", "zero_of_the_shifts": "The blank only adds HfO₂ to HfO₂, which should shift nothing, yet its vacuum step lies 0.26 ± 0.05 V from that of the stack with no layer, for an unknown cause. So the zero of these shifts is unsure by about that much, and those from the blank were mostly more negative than the measured ones.", "threshold_shift_of_all_cells_V": {"mean": -0.441, "standard_error": 0.075, "cells": 128, "mean_from_the_stack_with_no_layer": -0.177}, "r2SCAN": {"vacuum_step_hafnia_less_silica_eV": -0.535, "slab_gap_eV": 4.151, "highest_filled_state_shares": {"O": 0.95, "Si": 0.0, "Hf": 0.01, "Tm": 0.01, "La": 0.03}, "lowest_empty_state_shares": {"O": 0.56, "Si": 0.09, "Hf": 0.18, "Tm": 0.04, "La": 0.14}, "threshold_shift_V": -0.261, "largest_force_left_eV_per_angstrom": 0.439, "dopants": {"La": {"effective_coordination_number": 5.27, "oxygen_bond_angstrom": 2.438, "share_of_its_oxygens_on_Si": 0.21, "share_of_its_oxygens_on_Hf": 0.63}, "Tm": {"effective_coordination_number": 4.89, "oxygen_bond_angstrom": 2.187, "share_of_its_oxygens_on_Si": 0.53, "share_of_its_oxygens_on_Hf": 0.29}}, "Si_O_Si_bridges": 44, "oxygens_on_one_Si": 8, "O_O_bonds": 0}, "structure_from_the_learned_potentials": {"cell_angstrom": [10.5, 10.5, 29.0], "elements": "O Si O O Si O O O Si O O O Si Si O O Si O O Si Si Si O O O O O O O Si Si O O Si O Si Si O Si O O O O O O O Si O O Si O Si O Si O Si O O O Si O O O Si O O Si Si O O O O O O Hf O O Hf O Hf O Hf O O Hf O O O O O O Hf O O Hf Hf O O Hf O Hf O O O O O O Hf Hf Hf O Hf O Hf Hf O Hf O O O O Hf O O O Hf Hf O O Hf O O O Hf O O Hf O O O Hf O O O Tm La La Tm La O Tm O O O O Tm O O O La O O O O", "tags": "11101001111001111000000001101101110011010000100011111010011010010000101122212222121121212211212111112211211111222112112211221221122212111222122111111111111111111111", "positions_angstrom": [[2.899, 7.78, 15.422], [9.751, 9.482, 11.93], [5.95, 6.107, 9.02], [5.727, 4.44, 7.175], [5.927, 8.211, 10.853], [9.86, 3.636, 5.775], [4.069, 10.345, 7.514], [7.431, 7.843, 10.186], [0.569, 1.681, 11.663], [6.814, 3.728, 9.441], [6.073, 9.748, 11.258], [3.89, 1.062, 5.171], [5.192, 7.603, 5.959], [3.473, 3.813, 13.864], [0.9, 4.779, 9.852], [3.219, 5.806, 9.032], [1.613, 6.054, 9.129], [2.062, 2.992, 5.524], [9.553, 6.292, 5.933], [6.739, 4.906, 8.332], [4.602, 10.347, 5.968], [10.162, 10.208, 6.401], [0.714, 2.523, 7.711], [4.682, 3.587, 5.087], [3.867, 2.398, 7.43], [9.402, 9.454, 10.319], [2.055, 1.284, 12.156], [0.279, 1.008, 5.604], [8.733, 2.018, 8.976], [8.494, 8.658, 9.232], [3.622, 2.554, 5.81], [1.398, 7.295, 10.151], [3.506, 3.371, 12.208], [6.273, 0.664, 12.018], [6.201, 0.14, 6.136], [4.479, 6.776, 8.803], [1.516, 7.36, 11.788], [0.624, 1.435, 10.081], [4.22, 1.172, 8.456], [3.545, 1.491, 9.936], [7.399, 4.626, 5.199], [4.439, 8.884, 5.261], [8.222, 4.952, 7.646], [5.248, 6.187, 5.164], [5.88, 1.361, 8.751], [1.017, 6.368, 7.64], [5.783, 4.693, 5.582], [9.318, 7.638, 8.269], [9.048, 5.234, 11.129], [0.051, 4.758, 11.254], [4.698, 1.069, 12.283], [3.477, 1.859, 11.576], [10.024, 0.596, 12.344], [8.778, 4.847, 6.099], [6.914, 0.669, 13.477], [7.301, 9.563, 6.639], [8.658, 9.953, 5.86], [9.49, 3.443, 14.739], [0.761, 5.899, 12.308], [10.303, 7.266, 7.024], [7.098, 1.653, 11.032], [10.142, 0.188, 7.955], [4.367, 7.405, 7.33], [7.145, 2.142, 9.479], [7.586, 9.566, 8.241], [0.325, 8.695, 6.371], [10.347, 1.604, 8.722], [0.586, 2.57, 6.096], [0.185, 3.244, 11.905], [6.732, 8.081, 6.236], [0.617, 8.651, 12.202], [4.654, 8.009, 9.864], [8.744, 9.412, 21.899], [5.244, 6.689, 22.098], [1.745, 8.163, 23.484], [10.378, 0.041, 20.257], [3.486, 1.768, 23.907], [10.491, 0.327, 22.377], [5.237, 4.16, 21.901], [10.491, 5.576, 22.384], [3.922, 2.5, 14.749], [5.246, 8.163, 23.488], [3.409, 8.158, 19.565], [0.049, 5.35, 20.242], [6.992, 0.325, 22.385], [8.763, 5.37, 18.288], [6.99, 1.765, 23.913], [5.039, 0.06, 18.144], [10.494, 9.458, 23.851], [1.742, 6.689, 22.096], [1.589, 5.518, 18.153], [8.962, 4.09, 19.807], [1.741, 1.439, 22.092], [7.01, 7.923, 20.185], [8.738, 2.912, 23.488], [1.702, 9.274, 19.722], [3.552, 0.053, 20.31], [3.499, 5.381, 20.19], [6.933, 1.108, 18.26], [3.434, 2.855, 20.219], [1.738, 2.911, 23.485], [6.997, 9.459, 23.861], [0.088, 1.665, 16.616], [4.327, 5.145, 14.105], [3.494, 7.019, 23.907], [1.423, 8.373, 17.77], [8.371, 2.461, 18.788], [3.586, 1.458, 18.812], [10.287, 1.293, 18.517], [5.097, 4.152, 19.802], [10.491, 1.764, 23.909], [3.492, 5.576, 22.382], [8.743, 6.69, 22.097], [1.51, 9.114, 15.908], [1.848, 4.165, 19.661], [8.741, 1.442, 22.095], [10.419, 6.694, 18.167], [8.517, 7.85, 17.998], [3.496, 9.461, 23.859], [10.495, 7.017, 23.912], [10.473, 8.045, 19.79], [8.721, 9.135, 19.761], [5.249, 9.41, 21.902], [5.242, 1.438, 22.099], [7.015, 5.055, 20.237], [8.745, 8.163, 23.485], [6.991, 5.574, 22.386], [8.752, 10.458, 18.205], [1.738, 0.445, 18.54], [3.491, 0.325, 22.382], [6.982, 4.207, 23.862], [1.748, 9.41, 21.898], [0.216, 2.908, 19.646], [5.238, 2.913, 23.487], [6.934, 0.028, 20.114], [5.611, 7.931, 18.064], [5.214, 9.141, 19.7], [8.733, 4.162, 21.904], [6.996, 7.015, 23.913], [1.739, 4.16, 21.902], [7.008, 6.584, 18.689], [10.484, 4.207, 23.858], [3.487, 4.21, 23.859], [5.494, 2.507, 18.713], [4.406, 7.199, 13.851], [8.369, 8.182, 15.364], [3.563, 6.78, 17.616], [8.014, 6.7, 12.202], [5.11, 0.24, 15.115], [8.596, 8.75, 12.757], [10.452, 5.222, 14.581], [2.558, 2.958, 17.845], [8.616, 6.308, 14.115], [2.948, 7.505, 12.394], [10.388, 6.728, 16.158], [2.01, 2.338, 15.899], [2.642, 0.228, 15.793], [1.921, 4.032, 14.468], [10.205, 9.575, 15.193], [8.916, 1.411, 14.839], [7.0, 1.009, 16.288], [5.832, 8.564, 14.848], [5.425, 5.334, 18.197], [5.919, 7.199, 12.11]]}, "structure_after_r2SCAN": {"cell_angstrom": [10.5, 10.5, 29.0], "elements": "O Si O O Si O O O Si O O O Si Si O O Si O O Si Si Si O O O O O O O Si Si O O Si O Si Si O Si O O O O O O O Si O O Si O Si O Si O Si O O O Si O O O Si O O Si Si O O O O O O Hf O O Hf O Hf O Hf O O Hf O O O O O O Hf O O Hf Hf O O Hf O Hf O O O O O O Hf Hf Hf O Hf O Hf Hf O Hf O O O O Hf O O O Hf Hf O O Hf O O O Hf O O Hf O O O Hf O O O Tm La La Tm La O Tm O O O O Tm O O O La O O O O", "tags": "11101001111001111000000001101101110011010000100011111010011010010000101122212222121121212211212111112211211111222112112211221221122212111222122111111111111111111111", "positions_angstrom": [[3.128, 7.485, 15.416], [9.872, 9.322, 11.863], [5.953, 6.113, 9.001], [5.727, 4.44, 7.175], [5.961, 8.125, 10.804], [9.86, 3.636, 5.775], [4.069, 10.345, 7.514], [7.454, 7.771, 10.123], [0.558, 1.646, 11.688], [6.798, 3.723, 9.435], [6.182, 9.655, 11.185], [3.89, 1.062, 5.171], [5.192, 7.603, 5.959], [3.66, 3.557, 13.907], [0.997, 4.651, 9.753], [3.265, 5.74, 8.967], [1.664, 5.975, 9.075], [2.062, 2.992, 5.524], [9.553, 6.292, 5.933], [6.739, 4.906, 8.332], [4.602, 10.347, 5.968], [10.162, 10.208, 6.401], [0.714, 2.523, 7.711], [4.682, 3.587, 5.087], [3.867, 2.398, 7.43], [9.443, 9.395, 10.286], [2.063, 1.315, 12.171], [0.279, 1.008, 5.604], [8.73, 2.021, 8.956], [8.491, 8.642, 9.216], [3.622, 2.554, 5.81], [1.459, 7.188, 10.117], [3.708, 3.272, 12.213], [6.299, 0.575, 11.946], [6.201, 0.14, 6.136], [4.479, 6.776, 8.803], [1.58, 7.212, 11.752], [0.601, 1.442, 10.097], [4.22, 1.172, 8.456], [3.531, 1.468, 9.922], [7.399, 4.626, 5.199], [4.439, 8.884, 5.261], [8.222, 4.952, 7.646], [5.248, 6.187, 5.164], [5.877, 1.363, 8.73], [1.017, 6.368, 7.64], [5.783, 4.693, 5.582], [9.318, 7.638, 8.269], [9.079, 5.171, 10.81], [0.056, 4.693, 11.082], [4.698, 0.868, 12.191], [3.524, 1.785, 11.568], [10.088, 0.446, 12.309], [8.778, 4.847, 6.099], [6.96, 0.514, 13.385], [7.301, 9.563, 6.639], [8.658, 9.953, 5.86], [10.312, 2.473, 14.602], [0.722, 5.789, 12.183], [10.303, 7.266, 7.024], [7.084, 1.629, 11.001], [10.142, 0.188, 7.955], [4.367, 7.405, 7.33], [7.142, 2.139, 9.459], [7.586, 9.566, 8.241], [0.325, 8.695, 6.371], [10.347, 1.604, 8.722], [0.586, 2.57, 6.096], [0.129, 3.233, 11.892], [6.732, 8.081, 6.236], [0.792, 8.592, 12.095], [4.638, 8.0, 9.863], [8.733, 8.297, 21.585], [5.234, 5.575, 21.785], [1.735, 7.049, 23.17], [10.425, -1.053, 19.946], [3.476, 0.653, 23.594], [10.48, -0.788, 22.064], [5.227, 3.045, 21.588], [10.481, 4.461, 22.071], [3.939, 2.145, 14.662], [5.236, 7.048, 23.175], [3.431, 7.042, 19.274], [0.037, 4.278, 19.917], [6.982, -0.789, 22.072], [8.733, 4.275, 17.978], [6.98, 0.65, 23.599], [5.068, -1.003, 17.819], [10.484, 8.344, 23.538], [1.732, 5.574, 21.782], [1.586, 4.437, 17.822], [8.95, 3.03, 19.515], [1.73, 0.325, 21.778], [6.974, 6.813, 19.877], [8.728, 1.797, 23.175], [1.701, 8.112, 19.439], [3.495, -1.012, 19.936], [3.475, 4.274, 19.905], [6.919, 0.054, 18.048], [3.425, 1.724, 19.876], [1.728, 1.796, 23.172], [6.987, 8.344, 23.548], [0.156, 0.694, 16.474], [4.588, 4.825, 14.295], [3.483, 5.904, 23.594], [1.417, 7.217, 17.555], [8.37, 1.352, 18.597], [3.543, 0.382, 18.4], [10.24, 0.228, 18.309], [5.057, 3.064, 19.486], [10.48, 0.65, 23.595], [3.482, 4.461, 22.069], [8.733, 5.575, 21.784], [1.71, 8.729, 16.094], [1.845, 3.078, 19.352], [8.731, 0.328, 21.782], [10.438, 5.605, 17.934], [8.51, 6.772, 17.759], [3.486, 8.347, 23.546], [10.485, 5.902, 23.599], [10.44, 6.944, 19.563], [8.693, 8.022, 19.474], [5.239, 8.295, 21.589], [5.232, 0.324, 21.785], [6.99, 3.961, 19.922], [8.735, 7.048, 23.172], [6.981, 4.46, 22.073], [8.735, 9.36, 17.902], [1.709, -0.82, 18.047], [3.481, -0.789, 22.068], [6.971, 3.093, 23.549], [1.738, 8.296, 21.585], [0.196, 1.826, 19.41], [5.228, 1.799, 23.174], [6.938, -1.078, 19.84], [5.613, 6.86, 17.73], [5.197, 8.045, 19.367], [8.722, 3.047, 21.591], [6.985, 5.901, 23.6], [1.728, 3.046, 21.588], [6.968, 5.472, 18.375], [10.473, 3.093, 23.545], [3.477, 3.096, 23.546], [5.446, 1.438, 18.358], [4.546, 6.864, 13.808], [8.553, 7.455, 15.389], [3.521, 5.763, 17.203], [8.064, 6.515, 12.074], [5.188, -0.262, 14.964], [8.777, 8.52, 12.712], [10.53, 4.542, 14.264], [2.446, 1.964, 17.636], [8.65, 5.718, 13.855], [3.004, 7.193, 12.393], [10.301, 5.727, 15.953], [1.87, 1.862, 15.584], [2.864, -0.148, 15.774], [2.134, 3.901, 14.437], [10.454, 8.822, 15.19], [9.064, 0.62, 14.73], [7.141, 0.232, 16.104], [6.075, 8.138, 14.655], [5.368, 4.264, 17.9], [5.944, 7.044, 11.994]]}, "notes_on_the_results": {"known_limit": "Where our DFT code holds a lanthanide's 4f shell in the core, it uses pslibrary's PAW files with an added f projector. That projector was set by agreement with VASP, so a repeat in VASP isn't wholly independent. "}, "run_times": ["melt and quench of 2 cells with the learned potential PET-MAD, 64 runs (164 atoms): 2,121 to 5,505 s each on 4 vCPUs (AMD EPYC, Intel Xeon).", "r²SCAN relaxation in our DFT code, 128 runs (164 atoms): 119 to 1,366 s each on 16 vCPUs (AMD EPYC, Intel Xeon).", "HSE06 single point in our DFT code, 4 runs (164 atoms): 464 to 1,400 s each on 16 vCPUs (AMD EPYC, Intel Xeon)."]}